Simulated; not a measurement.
{"formula": "Pd8Ga2Ge", "space_group": "Immm", "property": "relaxed structure and formation energy", "method": {"name": "r²SCAN", "program": "dft", "known_error": "On alloys and other crystals with few anions or none in our tests, it missed measured formation enthalpies by 0.05 eV per atom and volumes by 1.5% on average. Its competing phases and elements may have used any of our builds. Put on one zero, their energies agreed within 0.13 meV per atom in nine of ten, but about one magnetic run in fifty ended in another state."}, "notes": ["A learned potential took the relaxation's first steps, and DFT finished it. No distortion of lower symmetry was looked for, except any that an order of spins or orbitals brings, so the crystal may be unstable against one.", "The hull is built from a list of measured and predicted phases of these elements, in the same method. Most of those were relaxed by a learned potential and then loosely by DFT, which in a few left the potential's cell as it was.", "In our tests the cohesive energies of 22 transition metals missed by 0.4 eV per atom on average, and a compound carries its elements' errors in proportion.", "The states at the Fermi level are averaged over about 0.1 eV.", "A label such as Pd1 counts that element's sites, in the structure's order.", "The formation energy is relative to fcc Pd (ferromagnetic in r²SCAN, unlike the real metal; the moments lower that metal by about 10 meV per Pd atom), α-Ga and diamond Ge."], "structure": {"cell": {"a": 4.101, "b": 7.064, "c": 11.403}, "sites": [["Pd", "4g", 0, 0.3128, 0], ["Pd", "4i", 0, 0, 0.138], ["Pd", "8l", 0, 0.2252, 0.34], ["Ga", "4j", 0.5, 0, 0.3093], ["Ge", "2b", 0, 0.5, 0.5]], "relaxed_in": "r²SCAN", "before_relaxation": {"source": "a calculated one from the Alexandria database", "space_group": "Immm", "cell": {"a": 4.134, "b": 7.101, "c": 11.579}, "sites": [["Pd", "4g", 0, 0.3118, 0], ["Pd", "4i", 0, 0, 0.1392], ["Pd", "8l", 0, 0.2257, 0.3402], ["Ga", "4j", 0.5, 0, 0.3098], ["Ge", "2b", 0, 0.5, 0.5]]}}, "values": {"formation_energy_eV_per_atom": -0.466, "energy_above_hull_meV_per_atom": 57, "cohesive_energy_eV_per_atom": 4.32, "band_gap_eV": 0.0, "states_at_fermi_level_per_eV_per_atom": 0.37, "unenhanced_sommerfeld_coefficient_mJ_per_K2_per_mol_of_atoms": 0.87, "density_g_per_cm3": 10.69, "volume_Å3_per_atom": 15.02, "magnetic_order": "none", "dimensions_of_bonding": 3, "is_polar": false, "nearest_neighbours_Å": {"Pd–Ga": 2.54, "Pd–Ge": 2.58}, "neighbours": {"Pd1": "2 Ga at 2.54 Å, 7 Pd (1 at 2.64, 2 at 2.71 and 4 at 2.76 Å) and 2 Ge at 3.01 Å", "Pd2": "2 Ge at 2.58 Å, 8 Pd (2 at 2.71, 2 at 2.80 and 4 at 2.83 Å) and 2 Ga at 2.83 Å", "Pd3": "3 Ga (1 at 2.58 and 2 at 2.62 Å), 1 Ge at 2.66 Å and 8 Pd at 2.76 to 3.18 Å", "Ga": "10 Pd at 2.54 to 2.83 Å", "Ge": "12 Pd (4 at 2.58, 4 at 2.66 and 4 at 3.01 Å) [distorted cuboctahedron]"}, "shortest_distances_of_other_pairs_Å": {"Ga–Ge": 3.53}, "lowest_mixture_of_other_formulas": [{"formula": "Pd13Ga5", "space_group": "C2/m", "share_of_atoms": 0.545, "formation_energy_eV_per_atom": -0.558, "structure_is_from": "the Materials Project"}, {"formula": "Pd3Ge", "space_group": "Pnma", "share_of_atoms": 0.364, "formation_energy_eV_per_atom": -0.439, "structure_is_by_analogy": true}, {"formula": "Pd2Ga", "space_group": "Pnma", "share_of_atoms": 0.091, "formation_energy_eV_per_atom": -0.645, "structure_is_from": "the Materials Project"}], "energy_above_that_mixture_meV_per_atom": 57}, "notes_on_the_results": {"notes": ["Another structure of this formula, one from Alexandria in space group C2/m, lies 25 meV per atom below the crystal. That structure has a formation energy of −0.491 eV per atom and 15.2 Å³ per atom, and is listed with 11 atoms in its primitive cell. On its own mesh of k-points, that structure's gap is zero in r²SCAN.", "No lower state came from starting with parallel spins."]}, "run_times": {"relaxation_and_ground_state": ["The learned potential PET-MAD, first guess at the structure, which DFT may not use (11 atoms): 18 s on 4 vCPUs (AMD EPYC).", "r²SCAN single point, 5 runs (11 atoms): from 17 s (189 k-points, light settings) to 41 s (540 k-points) on 4 vCPUs (Intel Xeon), summing to 2.4 min.", "r²SCAN relaxation, 2 runs (11 atoms): 15 s (240 k-points, 6 steps) and 21 s (540 k-points, 5 steps) on 16 vCPUs (Intel Xeon).", "r²SCAN single point with band energies (11 atoms, 300 k-points, bands at 233 k-points): 19 s on 16 vCPUs (Intel Xeon).", "Together these used 26 vCPU-minutes."]}}